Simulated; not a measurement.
{"formula": "Ba2GaAsO", "space_group": "P2_1/m", "property": "refractive index and optical absorption", "method": {"name": "r²SCAN+rVV10 by independent particles, moved to HSE06's gap, without excitons, local fields, phonons or spin–orbit coupling", "program": "dft", "known_error": "In our tests on 54 crystals with direct gaps over 1.2 eV, it missed the refractive index measured below the gap by 3% on average, while Abbe numbers were about a quarter too high, and absorption near the edge was often only half the measured."}, "notes": ["Coordinates of k are in the reciprocal axes of the conventional cell."], "caution": "The crystal's structure or ground state is in some doubt; see the notes after the results.", "values": {"refractive_index_at_long_wavelengths": 3.25, "electronic_permittivity": 10.5, "refractive_index_at_589_nm": 3.1, "refractive_index_at_589_nm_by_polarisation": {"perpendicular to the ab plane": 2.57, "along b": 3.6, "along a": 3.12}, "birefringence_at_long_wavelengths": 0.651, "birefringence_at_589_nm": 1.029, "abbe_number": null, "onset_of_direct_absorption_at_1_per_μm_eV": 0.5, "onset_above_band_gap_eV": 0.17, "onset_of_direct_absorption_at_10_per_μm_eV": 1.65, "direct_absorption_at_589_nm_per_μm": 25, "efficiency_of_an_ideal_solar_cell_0.5_μm_thick_by_direct_absorption_percent": 6.0}, "structure": {"cell": {"a": 6.519, "b": 4.44, "c": 9.445, "beta": 100.71}, "sites": [["Ba", "2e", 0.1923, 0.25, 0.401], ["Ba", "2e", 0.6995, 0.25, 0.9379], ["Ga", "2e", 0.6692, 0.25, 0.3177], ["As", "2e", 0.1481, 0.25, 0.7795], ["O", "2e", 0.4045, 0.25, 0.1934]], "relaxed_in": "r²SCAN+rVV10", "starting_structure": "a calculated one from the Alexandria database"}, "ground_state": {"method": "r²SCAN+rVV10", "program": "dft", "energy_above_hull_meV_per_atom": 67, "magnetic_order": "none"}, "notes_on_the_results": {"notes": ["Every transition is moved up by 0.17 eV, which makes the least direct gap 0.49 eV, as in HSE06. The band gap in HSE06 is 0.33 eV, and without phonons nothing is absorbed between the two.", "The transition across r²SCAN+rVV10's least direct gap, at the zone-boundary point k = (0.5, 0, −0.5), is weak: its Kane energy 2|p|²/m is 0.71 eV, as a mean over polarisations. The first transition at that point whose mean Kane energy is 1 eV or more lies 1.49 eV higher.", "Some polarisation reaches 1 per μm at 0.49 eV, and at 1.20 eV all of them do, a spread of 0.71 eV. The first polarisation lies at 30° from a and the last at 30° from c, 79° apart.", "Up to 7 eV, the mean ε₂, smoothed by 0.1 eV, has peaks of 2.8 at 0.7 eV, 8.4 at 2.3 eV and 8.7 at 3.2 eV.", "Light of 589 nm lies above the direct gap, so the index there is the real part of a complex one, which we haven't tested and which can change fast with the wavelength. The mean index doesn't rise from 656 nm to 486, where it is 3.60 and 2.85, so it has no Abbe number.", "Sunlight (AM1.5G) offers 68.4 mA/cm² above the band gap of 0.33 eV, of which a film 500 nm thick on a mirror, with no reflection at its front, absorbs 64.5 by direct transitions. With only the radiative loss of a perfect absorber with that gap, a film's efficiency would be 6.0%.", "The onsets share the error of HSE06's gap. In our tests on 27 semiconductors to which it gave under 1 eV, HSE06 missed the measured gap by 0.2 eV on average.", "The remaining notes are on the crystal's structure and ground state.", "In r²SCAN+rVV10, a gap as narrow as this crystal's is often half the real one, or less."]}, "run_times": {"this_property": ["HSE06 single point with band energies, 2 runs (10 atoms, 72 k-points): 32 s (bands at 3 k-points) and 47 s (bands at 5 k-points) on 16 vCPUs (AMD EPYC).", "r²SCAN+rVV10 single point with independent-particle optics, 2 runs (10 atoms, 120 k-points): 38 s (1 k-point for the optics, 34 empty bands) and 15 min (69 empty bands, k·p interpolation between the k-points) on 4 vCPUs (AMD EPYC).", "Together these used 85 vCPU-minutes."]}}